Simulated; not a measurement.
{"formula": "ZrFeB4", "space_group": "Cmmm", "property": "Bader charges", "method": {"name": "r²SCAN, with Bader's analysis of the density", "program": "our DFT code", "known_error": "In our tests on over 100 crystals, our DFT code's and VASP's mean charges of an element differed by 0.01 e in the median, and by about 0.3 e at most, in perchlorates, where our DFT code's match a calculation with all the electrons."}, "notes": ["Sites are numbered by element in the order of the structure's list, and are given only where an element's atoms differ by 0.05 e or more.", "A Bader charge is not an oxidation state: in a salt it's usually smaller, and in an alloy it also counts how the atoms share the space.", "Our own script averages the atoms' charges, and gives any maximum of the density on a bond between two like atoms of a non-metal or metalloid to those atoms.", "Electrons between the atoms, as in an electride, count as an atom's unless the density has a maximum there.", "The remaining notes are on the crystal's structure and ground state.", "r²SCAN can give a metal moments that are too large, or that the real one lacks, and can choose the wrong order."], "structure": {"cell": {"a": 7.098, "b": 9.079, "c": 3.28}, "sites": [["Zr", "4i", 0, 0.1979, 0], ["Fe", "4g", 0.3228, 0, 0], ["B", "4h", 0.1225, 0, 0.5], ["B", "4j", 0, 0.4068, 0.5], ["B", "8q", 0.2236, 0.3421, 0.5]], "relaxed_in": "r²SCAN", "starting_structure": "a calculated one, made by putting other elements into a structure from the Materials Project or the Crystallography Open Database and relaxing it with the learned potential PET-OMat"}, "values": {"mean_charges_e": {"Zr": 1.87, "Fe": 0.44, "B": -0.58}, "charges_of_unlike_sites_e": {"B1": -0.64, "B2": -0.61, "B3": -0.53}, "mean_basin_volumes_Å3": {"Zr": 11.4, "Fe": 9.2, "B": 8.0}}, "ground_state": {"method": "r²SCAN", "program": "our DFT code", "energy_above_hull_meV_per_atom": 0, "magnetic_order": "antiferromagnetic"}, "run_times": {"this_property": ["Our DFT code, r²SCAN single point with Bader charges (24 atoms, 448 k-points, spin-polarised): 47 s on 16 vCPUs (AMD EPYC)."]}}